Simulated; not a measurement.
{"formula": "ThMgAsN", "space_group": "R-3m", "property": "band gap", "method": {"name": "HSE06, without phonons or spin–orbit coupling, but for the values that name the coupling", "program": "dft", "known_error": "In our tests on 150 semiconductors to which it gave 1 to 4 eV, HSE06 missed the measured gap by 0.3 eV on average, and was up to about 1 eV too narrow in ionic ones."}, "notes": ["The change that spin–orbit coupling makes to the gap is from HSE06 made self-consistent with it.", "In our tests on 16 gaps under 4 eV, HSE06 with the coupling was 0.2 eV narrower than measured on average, and it can be 1 eV narrower in an ionic crystal.", "Coordinates of k are in the reciprocal axes of the conventional cell."], "structure": {"cell": {"a": 4.171, "c": 32.358}, "sites": [["Th", "6c", 0, 0, 0.1227], ["Mg", "6c", 0, 0, 0.3035], ["As", "6c", 0, 0, 0.3889], ["N", "6c", 0, 0, 0.1943]], "relaxed_in": "r²SCAN", "starting_structure": "a calculated one from the Alexandria database"}, "values": {"band_gap_eV": 2.03, "gap_type": "indirect", "valence_top_at": "zone-boundary point k = (0, 0, 1.5)", "conduction_bottom_at": "Γ", "least_direct_gap_eV": 2.15, "least_direct_gap_at": "Γ", "band_gap_with_spin_orbit_eV": 1.91, "least_direct_gap_with_spin_orbit_eV": 2.05}, "ground_state": {"method": "r²SCAN", "program": "dft", "energy_above_hull_meV_per_atom": 0, "band_gap_eV": 1.64, "band_gap_with_spin_orbit_eV": 1.54, "magnetic_order": "none"}, "notes_on_the_results": {"notes": ["At their nearest, the two edges' k-points lie 0.29 Å⁻¹ apart."]}, "run_times": {"this_property": ["HSE06 single point with band energies, 2 runs (8 atoms): 15 s (64 k-points, bands at 3 k-points) and 23 s (25 k-points, bands at 1 k-point) on 16 vCPUs (Intel Xeon).", "HSE06+SOC single point with band energies (8 atoms, 25 k-points, bands at 1 k-point): 53 s on 16 vCPUs (Intel Xeon).", "Together these used 24 vCPU-minutes."]}}